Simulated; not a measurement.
{"formula": "NaNiF3", "space_group": "Pnma", "property": "dielectric response", "method": {"name": "r²SCAN+U (U = 2.4 eV on Ni) finite displacements for the vibrations and the Born charges, by forces and Berry phases, and HSE06 perturbation theory for the electronic permittivity, at 0 K, in its magnetic order", "program": "dft", "known_error": "In our tests of this method on magnetic insulators in which HSE06 gave a value, most of them with a U, the electronic permittivity was typically 5% from the measured one (12 crystals, whose mean errors reached 10%), and the static one typically 7% (15, many measured at room temperature, whose mean errors reached 21%)."}, "notes": ["Perturbation theory here doesn't take r²SCAN with spin, so the electronic permittivity is HSE06's, on the same structure.", "The indices and the reflectance, at normal incidence, hold well below the gap and above the vibrations, and the polarisability is by Clausius and Mossotti's relation. A single permittivity is a mean over directions, and the single index and the reflectance follow from the mean electronic permittivity. The principal indices are listed lowest first, and the birefringence is their spread.", "Tensors have x along a and y in the plane of a and b, and a Born tensor is that of the atom at its site's listed position, with a row for each direction of the field. An element's sites are numbered in the structure's order.", "The listed frequencies are harmonic, at Γ and transverse, with each degenerate set given once. Stability away from Γ wasn't calculated.", "The remaining notes are on the crystal's structure and ground state.", "In our tests on five chlorides and bromides, the gap in r²SCAN with a U was up to 1.5 eV too narrow. We have tested no fluoride, whose gap may be several eV too narrow.", "r²SCAN+U can choose the wrong magnetic order, or give one to a crystal that really has none."], "values": {"static_permittivity": 6.11, "electronic_permittivity": 2.21, "ionic_permittivity": 3.9, "refractive_index": 1.49, "principal_refractive_indices": [1.485, 1.486, 1.488], "birefringence": 0.003, "reflectance_below_the_gap": 0.038, "electronic_polarisability_Å3_per_formula_unit": 3.87, "static_permittivity_tensor": [[5.35, 0, 0], [0, 7.57, 0], [0, 0, 5.4]], "electronic_permittivity_tensor": [[2.21, 0, 0], [0, 2.21, 0], [0, 0, 2.2]], "born_charges_e": [{"site": "Na", "mean": 1.08, "tensor": [[1.08, 0, 0.03], [0, 1.09, 0], [0.01, 0, 1.08]]}, {"site": "Ni", "mean": 2.1, "tensor": [[2.12, -0.02, -0.08], [-0.06, 2.1, -0.11], [0.09, 0.12, 2.08]]}, {"site": "F1", "mean": -1.06, "tensor": [[-0.73, 0, -0.02], [0, -1.62, 0], [0.02, 0, -0.81]]}, {"site": "F2", "mean": -1.06, "tensor": [[-1.23, 0.02, 0.43], [0.02, -0.78, 0], [0.43, 0, -1.18]]}], "infrared_active_frequencies_cm-1": [98, 139, 147, 154, 173, 178, 201, 210, 215, 229, 241, 245, 256, 268, 275, 294, 316, 324, 333, 342, 379, 430, 436, 441, 444], "permittivity_that_each_adds": [0.59, 0.14, 0.01, 0.54, 0.38, 0.1, 0.0, 0.04, 0.01, 0.13, 0.1, 0.11, 0.05, 0.2, 0.26, 0.0, 0.17, 0.28, 0.03, 0.0, 0.01, 0.05, 0.28, 0.19, 0.2], "other_optical_frequencies_cm-1": [87, 116, 125, 140, 143, 149, 152, 153, 167, 174, 184, 193, 209, 216, 219, 243, 248, 254, 269, 295, 297, 303, 311, 319, 361, 361, 365, 433, 440, 474, 497, 519], "highest_polar_longitudinal_frequency_cm-1": 537}, "measured": ["Measured: refractive index 1.462 (at 589 nm).", "Measured: static permittivity 7.9 (single crystal, along b, 295 K, capacitance at 100 kHz)."], "structure": {"cell": {"a": 5.539, "b": 7.652, "c": 5.325}, "sites": [["Na", "4c", 0.0622, 0.25, 0.4819], ["Ni", "4a", 0, 0, 0], ["F", "4c", 0.4633, 0.25, 0.6073], ["F", "8d", 0.1997, 0.5557, 0.6954]], "relaxed_in": "r²SCAN+U (U = 2.4 eV on Ni)", "starting_structure": "a measured one from the Crystallography Open Database"}, "ground_state": {"method": "r²SCAN+U", "program": "dft", "energy_above_hull_meV_per_atom": 0, "magnetic_order": "antiferromagnetic"}, "notes_on_the_results": {"notes": ["Of the 3.90 that the ions add to the mean permittivity, 0.59 comes from the vibration at 98 cm⁻¹ (kinetic energy 50% F, 39% Ni and 11% Na), 0.54 from that at 154 cm⁻¹ (54% Na, 33% Ni and 13% F) and 0.38 from that at 173 cm⁻¹ (51% Na and 42% F). The polar vibrations' mean frequency, weighted by what each adds and taken over inverse squares, is 172 cm⁻¹.", "The lowest optical vibration's kinetic energy is 44% F, 36% Ni and 21% Na, and the highest one's 100% F.", "The structure's symmetry forbids piezoelectricity.", "For comparison, the crystal was relaxed again and calculated wholly in PBEsol, with a U of 6.2 eV on Ni. Its volume there is 1.2% larger. Its gap on the k-mesh is then 5.40 eV. That gives a mean electronic permittivity of 2.38 and a static one of 6.82, with the lowest vibration at 86 cm⁻¹. That relaxation, and any run in PBEsol with phonons or Berry phases, count in this record's times, but not in its values."]}, "run_times": {"this_property": ["r²SCAN+U finite-difference Γ-point phonons with their ground state (20 atoms, 36 k-points, spin-polarised): 1.8 min on 16 vCPUs (AMD EPYC).", "r²SCAN+U single point with Berry-phase polarisation, 18 runs (20 atoms, 60 k-points, spin-polarised): 13 to 21 s each on 16 vCPUs (AMD EPYC), summing to 5.4 min.", "HSE06 single point (20 atoms, 18 k-points, spin-polarised): 33 s on 16 vCPUs (AMD EPYC).", "HSE06 DFPT permittivity and Born charges with their ground state (20 atoms, 18 k-points, further k-points of its own for the field's response, spin-polarised): 7.7 min on 16 vCPUs (AMD EPYC).", "PBEsol+U single point (20 atoms, 36 k-points, spin-polarised): 13 s on 4 vCPUs (AMD EPYC).", "PBEsol+U single point (20 atoms, 180 k-points, spin-polarised): 15 s on 16 vCPUs (AMD EPYC).", "PBEsol+U relaxation (20 atoms, 36 k-points, spin-polarised, 5 steps): 12 s on 16 vCPUs (AMD EPYC).", "PBEsol+U single point with band energies, 3 runs (20 atoms, 180 k-points, spin-polarised): from 14 s (bands at 9 k-points) to 22 s (bands at 100 k-points) on 16 vCPUs (AMD EPYC), summing to 52 s.", "PBEsol+U DFPT Γ-point phonons, permittivity and Born charges with their ground state (20 atoms, 36 k-points, further k-points of its own for the field's response, spin-polarised): 89 s on 16 vCPUs (AMD EPYC).", "Together these used 4.9 vCPU-hours."]}}